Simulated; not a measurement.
{"formula": "MgTaRuRh", "space_group": "F-43m", "property": "plasma frequency and Fermi velocity", "method": {"name": "r²SCAN", "program": "The DFT code and BoltzTraP2 26.3.1", "known_error": "In our tests on 28 metals, its plasma frequencies missed the measured ones by 13% in the median and were mostly too high, most of all in the magnets Fe and FeSn, at 1.7 and 2.6 times the measured."}, "notes": ["BoltzTraP2 interpolated the bands from 752 irreducible k-points. The sums over the Fermi surface are at 300 K, without spin–orbit coupling. The plasma frequency is Drude's, unscreened. All electrons are taken to have one mean free path λ, which isn't calculated. Correlations that make electrons heavier are left out."], "values": {"plasma_frequency_eV": 1.72, "rms_fermi_velocity_1e5_m_per_s": 4.69, "resistivity_times_mean_free_path_1e-16_ohm_m2": 80.1}, "structure": {"cell": {"a": 6.222}, "sites": [["Mg", "4a", 0, 0, 0], ["Ta", "4b", 0.5, 0.5, 0.5], ["Ru", "4c", 0.25, 0.25, 0.25], ["Rh", "4d", 0.75, 0.75, 0.75]], "relaxed_in": "r²SCAN", "starting_structure": "a calculated one from the Alexandria database"}, "ground_state": {"method": "r²SCAN", "program": "dft", "energy_above_hull_meV_per_atom": 0, "magnetic_order": "none"}, "notes_on_the_results": {"notes": ["On their own k-mesh, these sums have 0.078 states per eV and atom at the Fermi level."]}, "run_times": {"this_property": ["r²SCAN single point with band energies, 7 runs (4 atoms, 9×9×9 k-mesh): from 7 s (bands at 56 k-points) to 20 s (bands at 320 k-points) on 4 vCPUs (AMD EPYC), summing to 1.7 min.", "BoltzTraP2, band interpolation and Boltzmann transport, 4 runs (4 atoms, 5 bands): from 6 s (56 irreducible k-points) to 13 s (752 irreducible k-points) on 4 vCPUs (AMD EPYC), summing to 36 s.", "Together these used 9.1 vCPU-minutes."]}}